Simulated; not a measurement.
{"material": "amorphous Si₀.₆Ti₀.₄O₁.₂₂N₀.₅₂ on GaN", "family": "amorphous insulators on GaN and silicon carbide", "design": {"channel": "GaN", "host": "Si", "guest": "Ti", "share": 0.4, "nitrogen": 0.3}, "what": "one periodic stack of amorphous Si₀.₆Ti₀.₄O₁.₂₂N₀.₅₂ and GaN(0001), with two interfaces", "formula": "Ga120Ti18H18N146O60Si27", "method": "Quenched from the melt with the learned potential PET-MAD, and partly relaxed in r²SCAN with the channel's inner planes held. The barriers use this stack's line-up, HSE06 edges for the channel, and dielectric-dependent PBE0 edges for the vibrating glass. The channel is two mirrored halves, whose backs are capped with hydrogen and face each other across a gap.", "check_against_measurements": {"summary": "Barriers for holes were compared with 18 photoemission values from three groups, mostly of simple oxides on GaN. A change of insulator within one group's values was 0.63 eV off, against 1.03 eV for predicting no change, but among the metal oxides alone it was hardly better than predicting no change. Barriers for electrons failed the same check (1.6 eV off, no better than no change), and oxynitrides, the interface's own dipole and the other properties are unchecked.", "properties": {"barrier for holes": {"bar": "missed, with an error in a change of 0.63 eV, where 0.5 was allowed and predicting no change gives 1.03", "least_change_taken_as_resolved": "0.65 eV"}}, "failed": {"barrier for electrons": "an error in a change of 1.63 eV, against a bar of 0.50 and 1.60 for predicting no change"}}, "known_limit": "Against 12 measured cases on GaN and SiC, ten of this method's conduction edges were within about 0.8 eV, as often high as low. MgO's was about 3 eV too low, and that of an oxide of Al and Ti 1.5 eV too high. So a change in the barrier for electrons between insulators was no better than predicting none.", "caveats": ["By our own rule, a cell is partly crystallised if its cations' strongest Bragg peak is over half a perfect crystal's. Glassy ones have 0.15 to 0.4 of it, and some lie between.", "The hybrid's gaps of these glasses can miss those of real films by about 2 eV either way. Silica's is 9.9 eV against a measured 8.9 (Afanas'ev and Stesmans, 2000), and MgO's barriers on GaN are 2.3 eV for holes and 0.1 for electrons, against a measured 1.2 and 2.8 (Supardan and colleagues, 2019)."], "against_photoemission": "This very pair wasn't compared. In the check's SiO₂ on GaN, the barrier for holes is within 0.1 eV of the median of 2 series of measurements (whose values span 1.2 eV). Nitrogen moves the valence edge, and this design may miss by another amount.", "quench_ps": 13.8, "partly_crystallised": false, "strongest_bragg_peak_of_the_cations": 0.265, "barriers_ev": {"electrons": 1.559, "holes": -0.053}, "r2scan_gap_at_one_k_point_ev": 1.327, "largest_force_left_ev_angstrom": 0.054, "structure_from_learned_potential": {"lattice_angstrom": [[9.567, 5.524, 0.0], [-9.567, 5.524, 0.0], [0.0, 0.0, 47.365]], "sites_fractional": [["Ga", 0.995, 0.4942, 0.5938], ["Ga", 0.1635, 0.8384, 0.5932], ["Ga", 0.9874, 0.9842, 0.5922], ["Ga", 0.1621, 0.3247, 0.5925], ["Ga", 0.3312, 0.6578, 0.5912], ["Ga", 0.3319, 0.1619, 0.5925], ["Ga", 0.5023, 0.4972, 0.589], ["Ga", 0.6599, 0.8264, 0.591], ["Ga", 0.4945, 0.9903, 0.5933], ["Ga", 0.6607, 0.3261, 0.5903], ["Ga", 0.8253, 0.658, 0.5917], ["Ga", 0.8301, 0.1625, 0.5916], ["N", 0.1645, 0.666, 0.5822], ["N", 0.3338, 0.9979, 0.5789], ["N", 0.1578, 0.1534, 0.5801], ["N", 0.3296, 0.4933, 0.5779], ["N", 0.494, 0.8254, 0.5783], ["N", 0.4966, 0.3278, 0.5775], ["N", 0.6642, 0.6637, 0.5767], ["N", 0.8288, 0.9955, 0.579], ["N", 0.6597, 0.1575, 0.5788], ["N", 0.8297, 0.4941, 0.5787], ["N", 0.9923, 0.8237, 0.5781], ["N", 0.9992, 0.3304, 0.579], ["Ga", 0.166, 0.6668, 0.5384], ["Ga", 0.334, 0.0, 0.5378], ["Ga", 0.1655, 0.1647, 0.538], ["Ga", 0.3327, 0.4992, 0.537], ["Ga", 0.4995, 0.8327, 0.5372], ["Ga", 0.4996, 0.3323, 0.5367], ["Ga", 0.667, 0.6667, 0.5365], ["Ga", 0.8332, 0.9997, 0.5375], ["Ga", 0.6654, 0.1649, 0.5375], ["Ga", 0.8332, 0.4997, 0.5375], ["Ga", 0.999, 0.8322, 0.5373], ["Ga", 0.0002, 0.3333, 0.5378], ["N", 0.0, 0.5, 0.524], ["N", 0.1667, 0.8333, 0.524], ["N", 0.0, 0.0, 0.524], ["N", 0.1667, 0.3333, 0.524], ["N", 0.3333, 0.6667, 0.524], ["N", 0.3333, 0.1667, 0.524], ["N", 0.5, 0.5, 0.524], ["N", 0.6667, 0.8333, 0.524], ["N", 0.5, 0.0, 0.524], ["N", 0.6667, 0.3333, 0.524], ["N", 0.8333, 0.6667, 0.524], ["N", 0.8333, 0.1667, 0.524], ["Ga", 0.0, 0.5, 0.4827], ["Ga", 0.1667, 0.8333, 0.4827], ["Ga", 0.0, 0.0, 0.4827], ["Ga", 0.1667, 0.3333, 0.4827], ["Ga", 0.3333, 0.6667, 0.4827], ["Ga", 0.3333, 0.1667, 0.4827], ["Ga", 0.5, 0.5, 0.4827], ["Ga", 0.6667, 0.8333, 0.4827], ["Ga", 0.5, 0.0, 0.4827], ["Ga", 0.6667, 0.3333, 0.4827], ["Ga", 0.8333, 0.6667, 0.4827], ["Ga", 0.8333, 0.1667, 0.4827], ["N", 0.1667, 0.6667, 0.4692], ["N", 0.3333, 1.0, 0.4692], ["N", 0.1667, 0.1667, 0.4692], ["N", 0.3333, 0.5, 0.4692], ["N", 0.5, 0.8333, 0.4692], ["N", 0.5, 0.3333, 0.4692], ["N", 0.6667, 0.6667, 0.4692], ["N", 0.8333, 1.0, 0.4692], ["N", 0.6667, 0.1667, 0.4692], ["N", 0.8333, 0.5, 0.4692], ["N", 0.0, 0.8333, 0.4692], ["N", 1.0, 0.3333, 0.4692], ["Ga", 0.1667, 0.6667, 0.4279], ["Ga", 0.3333, 1.0, 0.4279], ["Ga", 0.1667, 0.1667, 0.4279], ["Ga", 0.3333, 0.5, 0.4279], ["Ga", 0.5, 0.8333, 0.4279], ["Ga", 0.5, 0.3333, 0.4279], ["Ga", 0.6667, 0.6667, 0.4279], ["Ga", 0.8333, 1.0, 0.4279], ["Ga", 0.6667, 0.1667, 0.4279], ["Ga", 0.8333, 0.5, 0.4279], ["Ga", 0.0, 0.8333, 0.4279], ["Ga", 1.0, 0.3333, 0.4279], ["N", 0.0, 0.5, 0.4144], ["N", 0.1667, 0.8333, 0.4144], ["N", 0.0, 0.0, 0.4144], ["N", 0.1667, 0.3333, 0.4144], ["N", 0.3333, 0.6667, 0.4144], ["N", 0.3333, 0.1667, 0.4144], ["N", 0.5, 0.5, 0.4144], ["N", 0.6667, 0.8333, 0.4144], ["N", 0.5, 0.0, 0.4144], ["N", 0.6667, 0.3333, 0.4144], ["N", 0.8333, 0.6667, 0.4144], ["N", 0.8333, 0.1667, 0.4144], ["Ga", 0.0, 0.5, 0.373], ["Ga", 0.1667, 0.8333, 0.373], ["Ga", 0.0, 0.0, 0.373], ["Ga", 0.1667, 0.3333, 0.373], ["Ga", 0.3333, 0.6667, 0.373], ["Ga", 0.3333, 0.1667, 0.373], ["Ga", 0.5, 0.5, 0.373], ["Ga", 0.6667, 0.8333, 0.373], ["Ga", 0.5, 0.0, 0.373], ["Ga", 0.6667, 0.3333, 0.373], ["Ga", 0.8333, 0.6667, 0.373], ["Ga", 0.8333, 0.1667, 0.373], ["N", 0.1667, 0.6667, 0.3595], ["N", 0.3333, 1.0, 0.3595], ["N", 0.1667, 0.1667, 0.3595], ["N", 0.3333, 0.5, 0.3595], ["N", 0.5, 0.8333, 0.3595], ["N", 0.5, 0.3333, 0.3595], ["N", 0.6667, 0.6667, 0.3595], ["N", 0.8333, 1.0, 0.3595], ["N", 0.6667, 0.1667, 0.3595], ["N", 0.8333, 0.5, 0.3595], ["N", 0.0, 0.8333, 0.3595], ["N", 1.0, 0.3333, 0.3595], ["H", 0.3333, 1.0, 0.338], ["H", 0.1667, 0.1667, 0.338], ["H", 0.3333, 0.5, 0.338], ["H", 0.5, 0.8333, 0.338], ["H", 0.6667, 0.6667, 0.338], ["H", 0.6667, 0.1667, 0.338], ["H", 0.8333, 0.5, 0.338], ["H", 0.0, 0.8333, 0.338], ["H", 1.0, 0.3333, 0.338], ["Ga", 0.0104, 0.5076, 0.9963], ["Ga", 0.1666, 0.8424, 0.9988], ["Ga", 0.0041, 0.0105, 0.0067], ["Ga", 0.1683, 0.3344, 0.0008], ["Ga", 0.3372, 0.6702, 0.0014], ["Ga", 0.3415, 0.1712, 0.0021], ["Ga", 0.494, 0.4997, 0.9975], ["Ga", 0.6701, 0.8494, 0.9971], ["Ga", 0.5012, 0.0059, 0.0046], ["Ga", 0.676, 0.3474, 0.9958], ["Ga", 0.8283, 0.6713, 0.0043], ["Ga", 0.8367, 0.1798, 0.9992], ["N", 0.1695, 0.6761, 0.0118], ["N", 0.3312, 0.001, 0.0147], ["N", 0.1727, 0.169, 0.0159], ["N", 0.3328, 0.5016, 0.0147], ["N", 0.5038, 0.8375, 0.0144], ["N", 0.5105, 0.3436, 0.0129], ["N", 0.6617, 0.674, 0.0112], ["N", 0.8367, 0.0106, 0.0134], ["N", 0.669, 0.1789, 0.0139], ["N", 0.8432, 0.5107, 0.0127], ["N", 0.9972, 0.8378, 0.0132], ["N", 0.0042, 0.3408, 0.0132], ["Ga", 0.1663, 0.667, 0.054], ["Ga", 0.3326, 1.0, 0.0556], ["Ga", 0.1689, 0.1685, 0.0565], ["Ga", 0.3335, 0.4997, 0.0551], ["Ga", 0.5005, 0.833, 0.0553], ["Ga", 0.5033, 0.3359, 0.0541], ["Ga", 0.6637, 0.6671, 0.0543], ["Ga", 0.8317, 0.0013, 0.0552], ["Ga", 0.668, 0.17, 0.0548], ["Ga", 0.8345, 0.4992, 0.0544], ["Ga", 0.0007, 0.8332, 0.0559], ["Ga", 0.0007, 0.3345, 0.0543], ["N", 0.0, 0.5, 0.0683], ["N", 0.1667, 0.8333, 0.0683], ["N", 0.0, 0.0, 0.0683], ["N", 0.1667, 0.3333, 0.0683], ["N", 0.3333, 0.6667, 0.0683], ["N", 0.3333, 0.1667, 0.0683], ["N", 0.5, 0.5, 0.0683], ["N", 0.6667, 0.8333, 0.0683], ["N", 0.5, 0.0, 0.0683], ["N", 0.6667, 0.3333, 0.0683], ["N", 0.8333, 0.6667, 0.0683], ["N", 0.8333, 0.1667, 0.0683], ["Ga", 0.0, 0.5, 0.1097], ["Ga", 0.1667, 0.8333, 0.1097], ["Ga", 0.0, 0.0, 0.1097], ["Ga", 0.1667, 0.3333, 0.1097], ["Ga", 0.3333, 0.6667, 0.1097], ["Ga", 0.3333, 0.1667, 0.1097], ["Ga", 0.5, 0.5, 0.1097], ["Ga", 0.6667, 0.8333, 0.1097], ["Ga", 0.5, 0.0, 0.1097], ["Ga", 0.6667, 0.3333, 0.1097], ["Ga", 0.8333, 0.6667, 0.1097], ["Ga", 0.8333, 0.1667, 0.1097], ["N", 0.1667, 0.6667, 0.1232], ["N", 0.3333, 1.0, 0.1232], ["N", 0.1667, 0.1667, 0.1232], ["N", 0.3333, 0.5, 0.1232], ["N", 0.5, 0.8333, 0.1232], ["N", 0.5, 0.3333, 0.1232], ["N", 0.6667, 0.6667, 0.1232], ["N", 0.8333, 1.0, 0.1232], ["N", 0.6667, 0.1667, 0.1232], ["N", 0.8333, 0.5, 0.1232], ["N", 0.0, 0.8333, 0.1232], ["N", 1.0, 0.3333, 0.1232], ["Ga", 0.1667, 0.6667, 0.1645], ["Ga", 0.3333, 1.0, 0.1645], ["Ga", 0.1667, 0.1667, 0.1645], ["Ga", 0.3333, 0.5, 0.1645], ["Ga", 0.5, 0.8333, 0.1645], ["Ga", 0.5, 0.3333, 0.1645], ["Ga", 0.6667, 0.6667, 0.1645], ["Ga", 0.8333, 1.0, 0.1645], ["Ga", 0.6667, 0.1667, 0.1645], ["Ga", 0.8333, 0.5, 0.1645], ["Ga", 0.0, 0.8333, 0.1645], ["Ga", 1.0, 0.3333, 0.1645], ["N", 0.0, 0.5, 0.178], ["N", 0.1667, 0.8333, 0.178], ["N", 0.0, 0.0, 0.178], ["N", 0.1667, 0.3333, 0.178], ["N", 0.3333, 0.6667, 0.178], ["N", 0.3333, 0.1667, 0.178], ["N", 0.5, 0.5, 0.178], ["N", 0.6667, 0.8333, 0.178], ["N", 0.5, 0.0, 0.178], ["N", 0.6667, 0.3333, 0.178], ["N", 0.8333, 0.6667, 0.178], ["N", 0.8333, 0.1667, 0.178], ["Ga", 0.0, 0.5, 0.2193], ["Ga", 0.1667, 0.8333, 0.2193], ["Ga", 0.0, 0.0, 0.2193], ["Ga", 0.1667, 0.3333, 0.2193], ["Ga", 0.3333, 0.6667, 0.2193], ["Ga", 0.3333, 0.1667, 0.2193], ["Ga", 0.5, 0.5, 0.2193], ["Ga", 0.6667, 0.8333, 0.2193], ["Ga", 0.5, 0.0, 0.2193], ["Ga", 0.6667, 0.3333, 0.2193], ["Ga", 0.8333, 0.6667, 0.2193], ["Ga", 0.8333, 0.1667, 0.2193], ["N", 0.1667, 0.6667, 0.2328], ["N", 0.3333, 1.0, 0.2328], ["N", 0.1667, 0.1667, 0.2328], ["N", 0.3333, 0.5, 0.2328], ["N", 0.5, 0.8333, 0.2328], ["N", 0.5, 0.3333, 0.2328], ["N", 0.6667, 0.6667, 0.2328], ["N", 0.8333, 1.0, 0.2328], ["N", 0.6667, 0.1667, 0.2328], ["N", 0.8333, 0.5, 0.2328], ["N", 0.0, 0.8333, 0.2328], ["N", 1.0, 0.3333, 0.2328], ["H", 0.3333, 1.0, 0.2544], ["H", 0.1667, 0.1667, 0.2544], ["H", 0.3333, 0.5, 0.2544], ["H", 0.5, 0.8333, 0.2544], ["H", 0.6667, 0.6667, 0.2544], ["H", 0.6667, 0.1667, 0.2544], ["H", 0.8333, 0.5, 0.2544], ["H", 0.0, 0.8333, 0.2544], ["H", 1.0, 0.3333, 0.2544], ["O", 0.1897, 0.3789, 0.7175], ["O", 0.9387, 0.5749, 0.77], ["O", 0.5726, 0.0089, 0.816], ["Ti", 0.0643, 0.3722, 0.7435], ["O", 0.6455, 0.8194, 0.8059], ["Ti", 0.3949, 0.9741, 0.9306], ["N", 0.1581, 0.0936, 0.7838], ["O", 0.9475, 0.3679, 0.8525], ["Ti", 0.4124, 0.1054, 0.7139], ["O", 0.5008, 0.5741, 0.7125], ["Si", 0.9342, 0.4865, 0.8341], ["O", 0.1547, 0.8835, 0.9613], ["N", 0.7566, 0.5704, 0.8996], ["O", 0.4339, 0.0552, 0.853], ["O", 0.6755, 0.6674, 0.8536], ["O", 0.1432, 0.2779, 0.8242], ["O", 0.4756, 0.1915, 0.68], ["Ti", 0.5576, 0.1051, 0.7689], ["N", 0.3703, 0.0321, 0.7593], ["Si", 0.1357, 0.7719, 0.6908], ["Ti", 0.3589, 0.3967, 0.7114], ["Ti", 0.3597, 0.2091, 0.7685], ["Si", 0.6763, 0.212, 0.8948], ["Si", 0.0097, 0.9552, 0.7715], ["O", 0.6065, 0.1609, 0.7282], ["O", 0.2691, 0.505, 0.9196], ["N", 0.0864, 0.2997, 0.8839], ["O", 0.0649, 0.8728, 0.7505], ["Si", 0.7615, 0.9773, 0.7419], ["Si", 0.4526, 0.209, 0.8598], ["O", 0.9261, 0.9254, 0.6345], ["Ti", 0.5872, 0.7407, 0.8821], ["O", 0.0106, 0.6291, 0.7051], ["N", 0.8954, 0.815, 0.7923], ["N", 0.3661, 0.3754, 0.671], ["Ti", 0.7325, 0.7249, 0.815], ["N", 0.0106, 0.7098, 0.919], ["O", 0.1666, 0.2753, 0.9649], ["O", 0.6562, 0.3173, 0.6303], ["O", 0.5309, 0.8605, 0.8644], ["O", 0.0172, 0.9628, 0.9205], ["Si", 0.0638, 0.9309, 0.6511], ["O", 0.9619, 0.4696, 0.6322], ["N", 0.8035, 0.1935, 0.9603], ["O", 0.7726, 0.7191, 0.9519], ["N", 0.6911, 0.9111, 0.9583], ["O", 0.3521, 0.6206, 0.6341], ["Ti", 0.4085, 0.7919, 0.6553], ["Si", 0.3118, 0.2953, 0.9515], ["O", 0.16, 0.9215, 0.6268], ["O", 0.7954, 0.661, 0.6296], ["N", 0.7416, 0.4122, 0.9567], ["O", 0.331, 0.3508, 0.7825], ["O", 0.7908, 0.0806, 0.7151], ["Ti", 0.9782, 0.1893, 0.8444], ["O", 0.1513, 0.5307, 0.7631], ["O", 0.3354, 0.6459, 0.963], ["O", 0.6534, 0.8096, 0.6295], ["Si", 0.1672, 0.2485, 0.7921], ["O", 0.2403, 0.7515, 0.669], ["O", 0.0566, 0.2631, 0.7715], ["Ti", 0.8343, 0.6552, 0.7669], ["Si", 0.4018, 0.5768, 0.9413], ["N", 0.5785, 0.2905, 0.8856], ["Si", 0.6098, 0.7336, 0.7009], ["N", 0.683, 0.5571, 0.7946], ["N", 0.5905, 0.0717, 0.9178], ["O", 0.5057, 0.0016, 0.9658], ["O", 0.6915, 0.1371, 0.8657], ["Si", 0.3578, 0.4766, 0.6417], ["O", 0.7884, 0.4042, 0.8175], ["N", 0.6826, 0.0222, 0.7677], ["O", 0.2573, 0.9873, 0.9128], ["Si", 0.2518, 0.2313, 0.6493], ["Ti", 0.6089, 0.4794, 0.8737], ["Si", 0.9323, 0.9334, 0.8901], ["Si", 0.9256, 0.6716, 0.8861], ["O", 0.4623, 0.5027, 0.8816], ["N", 0.4424, 0.4665, 0.9588], ["O", 0.1404, 0.0901, 0.6645], ["O", 0.0898, 0.5444, 0.8948], ["O", 0.3144, 0.7935, 0.9249], ["N", 0.7392, 0.7448, 0.6793], ["Ti", 0.8171, 0.3167, 0.6467], ["Si", 0.6597, 0.0456, 0.9488], ["O", 0.9084, 0.9919, 0.7526], ["N", 0.5545, 0.2603, 0.784], ["N", 0.7627, 0.8617, 0.9009], ["N", 0.0187, 0.8129, 0.6764], ["N", 0.849, 0.0902, 0.8189], ["Ti", 0.8153, 0.5875, 0.9367], ["Si", 0.1073, 0.886, 0.9285], ["O", 0.7877, 0.276, 0.6841], ["O", 0.2915, 0.2673, 0.9183], ["O", 0.9683, 0.0468, 0.8666], ["O", 0.4608, 0.9302, 0.6307], ["Si", 0.7012, 0.9878, 0.8019], ["N", 0.2044, 0.3351, 0.6311], ["Ti", 0.2657, 0.335, 0.8864], ["O", 0.663, 0.821, 0.7302], ["Si", 0.2197, 0.8848, 0.749], ["O", 0.504, 0.4961, 0.6286], ["N", 0.8438, 0.3245, 0.9078], ["O", 0.6939, 0.4725, 0.6778], ["Si", 0.8552, 0.3524, 0.9449], ["O", 0.7909, 0.6481, 0.7295], ["O", 0.5443, 0.3506, 0.8363], ["Si", 0.6422, 0.3946, 0.8066], ["Ti", 0.8465, 0.6475, 0.6936], ["O", 0.8846, 0.3284, 0.7358], ["O", 0.0698, 0.5727, 0.8142], ["O", 0.3539, 0.1835, 0.9638], ["Si", 0.0927, 0.6141, 0.7806], ["O", 0.9601, 0.8201, 0.8732], ["N", 0.3677, 0.24, 0.7285], ["O", 0.3144, 0.2193, 0.8642], ["O", 0.207, 0.7736, 0.7732], ["Si", 0.767, 0.2139, 0.7152], ["Si", 0.7656, 0.7769, 0.6443], ["Si", 0.5549, 0.0075, 0.8505], ["O", 0.8177, 0.175, 0.6299], ["N", 0.0185, 0.4896, 0.9557], ["Si", 0.994, 0.3808, 0.8869], ["O", 0.5138, 0.7862, 0.6839], ["Si", 0.7005, 0.8022, 0.9344], ["Ti", 0.1701, 0.6049, 0.9291], ["N", 0.5365, 0.696, 0.9213], ["Ti", 0.5487, 0.3523, 0.6579], ["O", 0.3628, 0.2065, 0.6309], ["O", 0.9277, 0.5881, 0.8579], ["N", 0.2582, 0.9002, 0.7137]]}, "structure_after_r2scan": {"lattice_angstrom": [[9.567, 5.524, 0.0], [-9.567, 5.524, 0.0], [0.0, 0.0, 47.365]], "sites_fractional": [["Ga", 0.997, 0.4948, 0.5942], ["Ga", 0.1656, 0.8395, 0.5934], ["Ga", 0.9906, 0.9853, 0.593], ["Ga", 0.1651, 0.326, 0.5929], ["Ga", 0.3342, 0.659, 0.592], ["Ga", 0.3339, 0.162, 0.5931], ["Ga", 0.5045, 0.4979, 0.5893], ["Ga", 0.6631, 0.8269, 0.5914], ["Ga", 0.4969, 0.9901, 0.5936], ["Ga", 0.663, 0.3266, 0.5911], ["Ga", 0.8279, 0.659, 0.5918], ["Ga", 0.8323, 0.1634, 0.592], ["N", 0.167, 0.667, 0.5823], ["N", 0.3364, 0.9985, 0.579], ["N", 0.1607, 0.1545, 0.5802], ["N", 0.3321, 0.4946, 0.5781], ["N", 0.4968, 0.8256, 0.5785], ["N", 0.4987, 0.3282, 0.5778], ["N", 0.6663, 0.6642, 0.5767], ["N", 0.8317, 0.9964, 0.5792], ["N", 0.6619, 0.1582, 0.579], ["N", 0.8315, 0.4943, 0.5788], ["N", 0.9948, 0.825, 0.5781], ["N", 0.0016, 0.3313, 0.5791], ["Ga", 0.1664, 0.667, 0.5387], ["Ga", 0.3344, 0.0003, 0.538], ["Ga", 0.1657, 0.1647, 0.5383], ["Ga", 0.333, 0.4994, 0.5372], ["Ga", 0.4998, 0.8327, 0.5375], ["Ga", 0.4998, 0.3323, 0.5371], ["Ga", 0.6672, 0.6668, 0.5367], ["Ga", 0.8336, 0.9998, 0.5378], ["Ga", 0.6655, 0.165, 0.5378], ["Ga", 0.8333, 0.4997, 0.5378], ["Ga", 0.9992, 0.8324, 0.5375], ["Ga", 0.0005, 0.3334, 0.538], ["N", 0.0, 0.5, 0.524], ["N", 0.1667, 0.8333, 0.524], ["N", 0.0, 0.0, 0.524], ["N", 0.1667, 0.3333, 0.524], ["N", 0.3333, 0.6667, 0.524], ["N", 0.3333, 0.1667, 0.524], ["N", 0.5, 0.5, 0.524], ["N", 0.6667, 0.8333, 0.524], ["N", 0.5, 0.0, 0.524], ["N", 0.6667, 0.3333, 0.524], ["N", 0.8333, 0.6667, 0.524], ["N", 0.8333, 0.1667, 0.524], ["Ga", 0.0, 0.5, 0.4827], ["Ga", 0.1667, 0.8333, 0.4827], ["Ga", 0.0, 0.0, 0.4827], ["Ga", 0.1667, 0.3333, 0.4827], ["Ga", 0.3333, 0.6667, 0.4827], ["Ga", 0.3333, 0.1667, 0.4827], ["Ga", 0.5, 0.5, 0.4827], ["Ga", 0.6667, 0.8333, 0.4827], ["Ga", 0.5, 0.0, 0.4827], ["Ga", 0.6667, 0.3333, 0.4827], ["Ga", 0.8333, 0.6667, 0.4827], ["Ga", 0.8333, 0.1667, 0.4827], ["N", 0.1667, 0.6667, 0.4692], ["N", 0.3333, 1.0, 0.4692], ["N", 0.1667, 0.1667, 0.4692], ["N", 0.3333, 0.5, 0.4692], ["N", 0.5, 0.8333, 0.4692], ["N", 0.5, 0.3333, 0.4692], ["N", 0.6667, 0.6667, 0.4692], ["N", 0.8333, 1.0, 0.4692], ["N", 0.6667, 0.1667, 0.4692], ["N", 0.8333, 0.5, 0.4692], ["N", 0.0, 0.8333, 0.4692], ["N", 1.0, 0.3333, 0.4692], ["Ga", 0.1667, 0.6667, 0.4279], ["Ga", 0.3333, 1.0, 0.4279], ["Ga", 0.1667, 0.1667, 0.4279], ["Ga", 0.3333, 0.5, 0.4279], ["Ga", 0.5, 0.8333, 0.4279], ["Ga", 0.5, 0.3333, 0.4279], ["Ga", 0.6667, 0.6667, 0.4279], ["Ga", 0.8333, 1.0, 0.4279], ["Ga", 0.6667, 0.1667, 0.4279], ["Ga", 0.8333, 0.5, 0.4279], ["Ga", 0.0, 0.8333, 0.4279], ["Ga", 1.0, 0.3333, 0.4279], ["N", 0.0, 0.5, 0.4144], ["N", 0.1667, 0.8333, 0.4144], ["N", 0.0, 0.0, 0.4144], ["N", 0.1667, 0.3333, 0.4144], ["N", 0.3333, 0.6667, 0.4144], ["N", 0.3333, 0.1667, 0.4144], ["N", 0.5, 0.5, 0.4144], ["N", 0.6667, 0.8333, 0.4144], ["N", 0.5, 0.0, 0.4144], ["N", 0.6667, 0.3333, 0.4144], ["N", 0.8333, 0.6667, 0.4144], ["N", 0.8333, 0.1667, 0.4144], ["Ga", 0.0, 0.5, 0.373], ["Ga", 0.1667, 0.8333, 0.373], ["Ga", 0.0, 0.0, 0.373], ["Ga", 0.1667, 0.3333, 0.373], ["Ga", 0.3333, 0.6667, 0.373], ["Ga", 0.3333, 0.1667, 0.373], ["Ga", 0.5, 0.5, 0.373], ["Ga", 0.6667, 0.8333, 0.373], ["Ga", 0.5, 0.0, 0.373], ["Ga", 0.6667, 0.3333, 0.373], ["Ga", 0.8333, 0.6667, 0.373], ["Ga", 0.8333, 0.1667, 0.373], ["N", 0.1667, 0.6667, 0.3595], ["N", 0.3333, 1.0, 0.3595], ["N", 0.1667, 0.1667, 0.3595], ["N", 0.3333, 0.5, 0.3595], ["N", 0.5, 0.8333, 0.3595], ["N", 0.5, 0.3333, 0.3595], ["N", 0.6667, 0.6667, 0.3595], ["N", 0.8333, 1.0, 0.3595], ["N", 0.6667, 0.1667, 0.3595], ["N", 0.8333, 0.5, 0.3595], ["N", 0.0, 0.8333, 0.3595], ["N", 1.0, 0.3333, 0.3595], ["H", 0.3333, 1.0, 0.338], ["H", 0.1667, 0.1667, 0.338], ["H", 0.3333, 0.5, 0.338], ["H", 0.5, 0.8333, 0.338], ["H", 0.6667, 0.6667, 0.338], ["H", 0.6667, 0.1667, 0.338], ["H", 0.8333, 0.5, 0.338], ["H", 0.0, 0.8333, 0.338], ["H", 1.0, 0.3333, 0.338], ["Ga", 0.007, 0.5078, 0.9957], ["Ga", 0.1682, 0.8407, 0.9989], ["Ga", 0.0043, 0.0106, 0.0059], ["Ga", 0.1666, 0.3328, 0.0002], ["Ga", 0.3364, 0.668, 0.0014], ["Ga", 0.3397, 0.1694, 0.0025], ["Ga", 0.4905, 0.4949, 0.9981], ["Ga", 0.669, 0.8448, 0.9985], ["Ga", 0.5023, 0.0041, 0.0036], ["Ga", 0.6749, 0.3441, 0.9951], ["Ga", 0.8254, 0.6742, 0.9995], ["Ga", 0.837, 0.1765, 0.9998], ["N", 0.1685, 0.6735, 0.0119], ["N", 0.3332, 0.9999, 0.0145], ["N", 0.1719, 0.1692, 0.0161], ["N", 0.33, 0.4992, 0.0149], ["N", 0.5028, 0.8361, 0.0146], ["N", 0.5099, 0.3404, 0.0131], ["N", 0.6595, 0.6706, 0.0117], ["N", 0.8365, 0.0087, 0.0141], ["N", 0.6688, 0.1766, 0.0137], ["N", 0.8402, 0.5129, 0.0114], ["N", 0.9972, 0.8371, 0.0122], ["N", 0.0034, 0.3415, 0.0129], ["Ga", 0.166, 0.6664, 0.0538], ["Ga", 0.333, 0.9997, 0.0554], ["Ga", 0.1684, 0.1684, 0.0564], ["Ga", 0.333, 0.4994, 0.0551], ["Ga", 0.5003, 0.8329, 0.0552], ["Ga", 0.5035, 0.3356, 0.0541], ["Ga", 0.6645, 0.6666, 0.0539], ["Ga", 0.8322, 0.0013, 0.0554], ["Ga", 0.6675, 0.1697, 0.0545], ["Ga", 0.8343, 0.5009, 0.0534], ["Ga", 0.9995, 0.8323, 0.0549], ["Ga", 0.0009, 0.3351, 0.0541], ["N", 0.0, 0.5, 0.0683], ["N", 0.1667, 0.8333, 0.0683], ["N", 0.0, 0.0, 0.0683], ["N", 0.1667, 0.3333, 0.0683], ["N", 0.3333, 0.6667, 0.0683], ["N", 0.3333, 0.1667, 0.0683], ["N", 0.5, 0.5, 0.0683], ["N", 0.6667, 0.8333, 0.0683], ["N", 0.5, 0.0, 0.0683], ["N", 0.6667, 0.3333, 0.0683], ["N", 0.8333, 0.6667, 0.0683], ["N", 0.8333, 0.1667, 0.0683], ["Ga", 0.0, 0.5, 0.1097], ["Ga", 0.1667, 0.8333, 0.1097], ["Ga", 0.0, 0.0, 0.1097], ["Ga", 0.1667, 0.3333, 0.1097], ["Ga", 0.3333, 0.6667, 0.1097], ["Ga", 0.3333, 0.1667, 0.1097], ["Ga", 0.5, 0.5, 0.1097], ["Ga", 0.6667, 0.8333, 0.1097], ["Ga", 0.5, 0.0, 0.1097], ["Ga", 0.6667, 0.3333, 0.1097], ["Ga", 0.8333, 0.6667, 0.1097], ["Ga", 0.8333, 0.1667, 0.1097], ["N", 0.1667, 0.6667, 0.1232], ["N", 0.3333, 1.0, 0.1232], ["N", 0.1667, 0.1667, 0.1232], ["N", 0.3333, 0.5, 0.1232], ["N", 0.5, 0.8333, 0.1232], ["N", 0.5, 0.3333, 0.1232], ["N", 0.6667, 0.6667, 0.1232], ["N", 0.8333, 1.0, 0.1232], ["N", 0.6667, 0.1667, 0.1232], ["N", 0.8333, 0.5, 0.1232], ["N", 0.0, 0.8333, 0.1232], ["N", 1.0, 0.3333, 0.1232], ["Ga", 0.1667, 0.6667, 0.1645], ["Ga", 0.3333, 1.0, 0.1645], ["Ga", 0.1667, 0.1667, 0.1645], ["Ga", 0.3333, 0.5, 0.1645], ["Ga", 0.5, 0.8333, 0.1645], ["Ga", 0.5, 0.3333, 0.1645], ["Ga", 0.6667, 0.6667, 0.1645], ["Ga", 0.8333, 1.0, 0.1645], ["Ga", 0.6667, 0.1667, 0.1645], ["Ga", 0.8333, 0.5, 0.1645], ["Ga", 0.0, 0.8333, 0.1645], ["Ga", 1.0, 0.3333, 0.1645], ["N", 0.0, 0.5, 0.178], ["N", 0.1667, 0.8333, 0.178], ["N", 0.0, 0.0, 0.178], ["N", 0.1667, 0.3333, 0.178], ["N", 0.3333, 0.6667, 0.178], ["N", 0.3333, 0.1667, 0.178], ["N", 0.5, 0.5, 0.178], ["N", 0.6667, 0.8333, 0.178], ["N", 0.5, 0.0, 0.178], ["N", 0.6667, 0.3333, 0.178], ["N", 0.8333, 0.6667, 0.178], ["N", 0.8333, 0.1667, 0.178], ["Ga", 0.0, 0.5, 0.2193], ["Ga", 0.1667, 0.8333, 0.2193], ["Ga", 0.0, 0.0, 0.2193], ["Ga", 0.1667, 0.3333, 0.2193], ["Ga", 0.3333, 0.6667, 0.2193], ["Ga", 0.3333, 0.1667, 0.2193], ["Ga", 0.5, 0.5, 0.2193], ["Ga", 0.6667, 0.8333, 0.2193], ["Ga", 0.5, 0.0, 0.2193], ["Ga", 0.6667, 0.3333, 0.2193], ["Ga", 0.8333, 0.6667, 0.2193], ["Ga", 0.8333, 0.1667, 0.2193], ["N", 0.1667, 0.6667, 0.2328], ["N", 0.3333, 1.0, 0.2328], ["N", 0.1667, 0.1667, 0.2328], ["N", 0.3333, 0.5, 0.2328], ["N", 0.5, 0.8333, 0.2328], ["N", 0.5, 0.3333, 0.2328], ["N", 0.6667, 0.6667, 0.2328], ["N", 0.8333, 1.0, 0.2328], ["N", 0.6667, 0.1667, 0.2328], ["N", 0.8333, 0.5, 0.2328], ["N", 0.0, 0.8333, 0.2328], ["N", 1.0, 0.3333, 0.2328], ["H", 0.3333, 1.0, 0.2544], ["H", 0.1667, 0.1667, 0.2544], ["H", 0.3333, 0.5, 0.2544], ["H", 0.5, 0.8333, 0.2544], ["H", 0.6667, 0.6667, 0.2544], ["H", 0.6667, 0.1667, 0.2544], ["H", 0.8333, 0.5, 0.2544], ["H", 0.0, 0.8333, 0.2544], ["H", 1.0, 0.3333, 0.2544], ["O", 0.2003, 0.3736, 0.7186], ["O", 0.9548, 0.5778, 0.7703], ["O", 0.5843, 0.9989, 0.8166], ["Ti", 0.0778, 0.372, 0.745], ["O", 0.6513, 0.8064, 0.805], ["Ti", 0.4136, 0.9618, 0.9289], ["N", 0.169, 0.0939, 0.7841], ["O", 0.9582, 0.359, 0.8526], ["Ti", 0.4249, 0.1093, 0.7149], ["O", 0.5106, 0.5739, 0.7126], ["Si", 0.9494, 0.4799, 0.834], ["O", 0.168, 0.8662, 0.9606], ["N", 0.7802, 0.5626, 0.9011], ["O", 0.4501, 0.0455, 0.8541], ["O", 0.6863, 0.662, 0.8556], ["O", 0.1535, 0.267, 0.8267], ["O", 0.4849, 0.1944, 0.6807], ["Ti", 0.5683, 0.1032, 0.7695], ["N", 0.3814, 0.0347, 0.7602], ["Si", 0.1451, 0.7772, 0.6916], ["Ti", 0.3704, 0.3962, 0.7123], ["Ti", 0.3748, 0.2125, 0.7701], ["Si", 0.6905, 0.1997, 0.8947], ["Si", 0.0192, 0.9556, 0.7724], ["O", 0.6183, 0.1622, 0.7289], ["O", 0.2704, 0.5049, 0.9203], ["N", 0.1023, 0.2948, 0.8836], ["O", 0.0726, 0.8709, 0.7515], ["Si", 0.7726, 0.9773, 0.7421], ["Si", 0.469, 0.1997, 0.8606], ["O", 0.9327, 0.9284, 0.6348], ["Ti", 0.6014, 0.7305, 0.8836], ["O", 0.0193, 0.6323, 0.7053], ["N", 0.9057, 0.8146, 0.7933], ["N", 0.3738, 0.3775, 0.6712], ["Ti", 0.7449, 0.7218, 0.8166], ["N", 0.04, 0.7097, 0.9168], ["O", 0.1563, 0.2686, 0.9644], ["O", 0.6626, 0.32, 0.6308], ["O", 0.5485, 0.8509, 0.8651], ["O", 0.0342, 0.9556, 0.921], ["Si", 0.0706, 0.9346, 0.6518], ["O", 0.9666, 0.4717, 0.6324], ["N", 0.8131, 0.1819, 0.9606], ["O", 0.7898, 0.6995, 0.9552], ["N", 0.7023, 0.8973, 0.9595], ["O", 0.3576, 0.6226, 0.6344], ["Ti", 0.415, 0.7934, 0.6561], ["Si", 0.3032, 0.2872, 0.9518], ["O", 0.1644, 0.927, 0.6265], ["O", 0.8022, 0.664, 0.6295], ["N", 0.7369, 0.3919, 0.9558], ["O", 0.3442, 0.3499, 0.7851], ["O", 0.8006, 0.0803, 0.7152], ["Ti", 0.9821, 0.1747, 0.8447], ["O", 0.1691, 0.5378, 0.762], ["O", 0.3389, 0.649, 0.9632], ["O", 0.6608, 0.8112, 0.6297], ["Si", 0.1794, 0.2465, 0.7942], ["O", 0.2477, 0.7546, 0.6694], ["O", 0.0726, 0.2708, 0.7743], ["Ti", 0.8492, 0.6572, 0.7679], ["Si", 0.402, 0.5728, 0.942], ["N", 0.5924, 0.2786, 0.8868], ["Si", 0.6193, 0.7342, 0.7013], ["N", 0.701, 0.5561, 0.7962], ["N", 0.6086, 0.0576, 0.9173], ["O", 0.5166, 0.991, 0.9649], ["O", 0.7085, 0.1281, 0.8654], ["Si", 0.3645, 0.4789, 0.6422], ["O", 0.8053, 0.3977, 0.8168], ["N", 0.6912, 0.0183, 0.7679], ["O", 0.2797, 0.9879, 0.9136], ["Si", 0.2577, 0.2341, 0.6499], ["Ti", 0.6256, 0.4695, 0.8758], ["Si", 0.9419, 0.9229, 0.8915], ["Si", 0.9445, 0.6675, 0.8856], ["O", 0.4753, 0.4882, 0.8827], ["N", 0.4319, 0.4566, 0.9601], ["O", 0.1468, 0.0933, 0.6651], ["O", 0.0951, 0.5356, 0.8936], ["O", 0.3328, 0.7842, 0.9203], ["N", 0.7482, 0.7465, 0.6796], ["Ti", 0.823, 0.3192, 0.6475], ["Si", 0.673, 0.0318, 0.9488], ["O", 0.9197, 0.9933, 0.753], ["N", 0.5685, 0.2598, 0.7847], ["N", 0.7747, 0.8429, 0.9038], ["N", 0.0281, 0.8161, 0.6767], ["N", 0.8599, 0.0737, 0.8185], ["Ti", 0.843, 0.5722, 0.938], ["Si", 0.1274, 0.8818, 0.9281], ["O", 0.7963, 0.2786, 0.685], ["O", 0.295, 0.2613, 0.9184], ["O", 0.9662, 0.0373, 0.8691], ["O", 0.4655, 0.9289, 0.6307], ["Si", 0.709, 0.9757, 0.8017], ["N", 0.2108, 0.3376, 0.6313], ["Ti", 0.278, 0.3214, 0.8849], ["O", 0.674, 0.8211, 0.7304], ["Si", 0.2296, 0.8873, 0.75], ["O", 0.5102, 0.4999, 0.6286], ["N", 0.8561, 0.3119, 0.908], ["O", 0.7024, 0.4744, 0.6784], ["Si", 0.8568, 0.3378, 0.9449], ["O", 0.8001, 0.6487, 0.7304], ["O", 0.5648, 0.3453, 0.8379], ["Si", 0.6594, 0.3921, 0.8077], ["Ti", 0.8565, 0.6491, 0.6949], ["O", 0.8981, 0.3276, 0.7367], ["O", 0.0856, 0.5658, 0.814], ["O", 0.3397, 0.173, 0.9646], ["Si", 0.1087, 0.616, 0.781], ["O", 0.9705, 0.8142, 0.8731], ["N", 0.3864, 0.2467, 0.7301], ["O", 0.3277, 0.2048, 0.8638], ["O", 0.2197, 0.7779, 0.7744], ["Si", 0.779, 0.2149, 0.716], ["Si", 0.7732, 0.7793, 0.6448], ["Si", 0.5698, 0.9967, 0.851], ["O", 0.8218, 0.1781, 0.6301], ["N", 0.0078, 0.4954, 0.9545], ["Si", 0.0062, 0.3703, 0.8869], ["O", 0.5217, 0.785, 0.6841], ["Si", 0.71, 0.7823, 0.9368], ["Ti", 0.175, 0.6079, 0.9271], ["N", 0.5473, 0.6804, 0.9233], ["Ti", 0.5563, 0.355, 0.6589], ["O", 0.3674, 0.2074, 0.6312], ["O", 0.9402, 0.5843, 0.8568], ["N", 0.268, 0.903, 0.7146]]}, "definitions": "The barrier for holes is the channel's valence edge less the insulator's, and that for electrons is the insulator's conduction edge less the channel's. By our own rule, the glass's valence edge passes over one filled level for every 20 anions, which in oxides usually puts it 0.2 to 0.7 eV under the highest, and with nitrogen can put it further. Its conduction edge passes over up to as many empty levels that are spread over fewer than ten atoms.", "run_times": ["r²SCAN and HSE06 on the channel's crystal (4 atoms): 11 s on 16 vCPUs (Intel Xeon).", "melt, quench and vibrations of the glass with PET-MAD, 6 runs (115 atoms): 2,251 to 2,947 s each on 4 vCPUs (AMD EPYC).", "r²SCAN relaxation of the glass in the DFT code, 6 runs (115 atoms): 205 to 795 s each on 16 vCPUs (AMD EPYC, Intel Xeon).", "levels of the glass in the DFT code, once with HSE06 and twice with dielectric-dependent PBE0, 6 runs (115 atoms): 289 to 1,061 s each on 16 vCPUs (AMD EPYC, Intel Xeon).", "melt and quench of the insulator on the channel with PET-MAD, 10 runs (299 atoms): 1,010 to 1,672 s each on 16 vCPUs (AMD EPYC, Intel Xeon).", "r²SCAN relaxation of the stack in the DFT code, 10 runs (389 atoms): 369 to 965 s each on 16 vCPUs (AMD EPYC, Intel Xeon)."]}